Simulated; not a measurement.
{"formula": "Nd2SiO4Se", "space_group": "Pbcm", "property": "large polarons", "method": {"name": "r²SCAN, by Fröhlich's model and Feynman's solution of it, from the band masses, the Born charges and the vibrations at Γ", "program": "our DFT code", "known_error": "In our tests on six simple semiconductors and halides, the electrons' coupling lay within 20% of the value that follows from measurements in five (listed by Devreese, arXiv:cond-mat/0004497) and was half of it in CuCl (whose measured phonon we took from memory), and holes, edges of d or f bands and compounds of Pb, Bi or Po weren't tested; none of those tests used our PAW files with 4f in the core."}, "notes": ["Spin–orbit coupling is left out. Where an edge is made of the levels of Se, other than s levels, it can change that carrier's mass severalfold, and the other values change with the mass.", "With 4f held in the core, the band edges are those of the other electrons, and the real crystal may have a 4f level between them.", "Masses are in electron masses, at the polar phonons' energy from each band edge, and α is the Fröhlich coupling. The model leaves out short-range forces, which can trap a carrier whatever its α.", "Here k is in the reciprocal vectors of the cell that is given.", "The remaining notes are on the crystal's structure and ground state.", "Nd is calculated as trivalent, with its 4f electrons held in the core, so their moment and levels are left out. Its PAW file is pslibrary's, regenerated with an added f projector that was set by agreement with VASP.", "The gap in r²SCAN is usually too narrow, but the 4f levels that are left out, above all Pr's and Tb's, can really lie inside a wide gap, and make the real one narrower still."], "values": {"electron_frohlich_coupling": null, "electron_polaron_binding_meV": null, "electron_polaron_mass_m_e": null, "hole_frohlich_coupling": null, "hole_polaron_binding_meV": null, "hole_polaron_mass_m_e": null, "mean_longitudinal_polar_phonon_meV": 36}, "structure": {"cell": {"a": 6.204, "b": 7.197, "c": 11.054}, "sites": [["Nd", "4c", 0.1079, 0.25, 0], ["Nd", "4d", 0.3718, 0.5352, 0.25], ["Si", "4c", 0.612, 0.25, 0], ["O", "8e", 0.2309, 0.5753, 0.0324], ["O", "8e", 0.4511, 0.2341, 0.6173], ["Se", "4d", 0.0781, 0.8895, 0.25]], "relaxed_in": "r²SCAN", "starting_structure": "a calculated one from the Materials Project"}, "ground_state": {"method": "r²SCAN", "program": "our DFT code", "energy_above_hull_meV_per_atom": 0, "magnetic_order_without_4f_moments": "none"}, "notes_on_the_results": {"notes": ["ε∞ is 4.86 and ε₀ is 20.7, and 1/ε∞ − 1/ε₀, as a mean over directions, is 0.156. The longitudinal polar modes that screen most lie between 8 and 117 meV. One mean stands for them only roughly.", "Electrons, at the zone-boundary point k = (0.5, 0, 0): the conductivity mass is 1.5, and α uses ⟨√m⟩² = 1.7. Summed over the polar modes, α is 4.42, and with a mean phonon of 35 meV the length √(ħ/2mω) is 8.0 Å. The polaron is bound by 165 meV, and its mass is 7.2. With the band's anisotropy, the coupling is taken to add to the polaron's mass as α = 5.42 would in a round band. By direction and band, the masses run from about 0.72 to 5.0 or more, so one mass stands for them only roughly. None of these numbers for the electrons counts as a value, since in r²SCAN another valley at Γ, or a flat stretch of the band, lies within 0.05 eV of their edge, and the model leaves that out.", "Holes, at a point near k = (0.18, 0, 0): their bands are flat in some direction, so they have no mass, and the model doesn't apply."]}, "run_times": {"this_property": ["Our DFT code, r²SCAN DFPT Γ-point phonons, permittivity and Born charges with their ground state (32 atoms, 24 k-points, 192-point k-mesh for the field's response in a reduced basis): 15 min on 16 vCPUs (AMD EPYC).", "Our DFT code, r²SCAN single point with band energies, 2 runs (32 atoms, 24 k-points): 26 s (bands at 56 k-points) and 27 s (bands at 98 k-points) on 16 vCPUs (AMD EPYC).", "Our DFT code, r²SCAN single point with band energies, 2 runs (32 atoms, 24 k-points, bands at 4 k-points): 22 to 23 s each on 4 vCPUs (AMD EPYC).", "Together these used 4.4 vCPU-hours."]}}